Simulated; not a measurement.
{"material": "amorphous SiO₂/largely crystalline HfO₂ with an oxide layer of 50% Ga and 50% Ti", "family": "dipole layers between amorphous silica and largely crystalline hafnia", "design": {"dopant": "Ga", "codopant": "Ti", "share": 50}, "added_cations_1e14_per_cm2": {"Ga": 3.63, "Ti": 3.63}, "method": "Learned potentials made this structure. NEP89 quenched the two films, and PET-MAD relaxed them, and then, with every mass set to 25 u, melted the middle of the stack at 5000 K, held it at 3200 K for 4.5 ps, cooled it to 1400 K in 9 ps and then to 100 K, and relaxed it. r²SCAN at 500 eV (PAW, Γ point, dipole correction) then relaxed it for up to 12 steps, towards 0.12 eV/Å. Atoms tagged 0 stayed where the potentials put them, and those tagged 2 moved as one body. The undoped stacks' and crystalline oxides' values were calculated beforehand in the DFT code, with the same PAW files. A threshold shift is the vacuum step of a blank, which is the same stack with a layer of HfO₂, less this stack's.", "check_against_measurements": "This method missed its check: for six elements, differences between mean shifts were 0.32 V off, where 0.25 was allowed and predicting no change gives 0.44. That supports a large change's direction, and not its size. The other quantities are unchecked. No measured shift was compared for Ga. Measured with Ti alone, in other stacks: about +0.25 V for 1 nm of its oxide (Maeng et al., Applied Physics Letters 96, 082905, 2010).", "limits": "There is no silicon channel, gate metal or fixed charge, and the layer was put at the interface by hand. The potentials have no explicit long-range electrostatics. PET-MAD's energies favour large dipoles more than r²SCAN's do, so it probably exaggerates differences between layers. The slab's free faces can set its gap. The melt's height is fixed by an assumed volume for each oxide, which the added thickness mostly repeats.", "note": "This is one small glass. Its step scatters from glass to glass by 0.6 to 1.2 V, depending on the layer, so only the mean of many is a prediction. A state's shares are as the DFT code divides it among the atoms, and another division would give other shares.", "zero_of_the_shifts": "The blank only adds HfO₂ to HfO₂, which should shift nothing, yet its vacuum step lies 0.26 ± 0.05 V from that of the stack with no layer, for an unknown cause. So the zero of these shifts is unsure by about that much, and those from the blank were mostly more negative than the measured ones.", "threshold_shift_of_all_cells_V": {"mean": 0.102, "standard_error": 0.063, "cells": 127, "mean_from_the_stack_with_no_layer": 0.364}, "r2SCAN": {"vacuum_step_hafnia_less_silica_eV": -2.227, "slab_gap_eV": 2.342, "highest_filled_state_shares": {"Si": 0.03, "O": 0.95, "Hf": 0.01, "Ti": 0.0, "Ga": 0.01}, "lowest_empty_state_shares": {"Si": 0.01, "O": 0.24, "Hf": 0.02, "Ti": 0.72, "Ga": 0.01}, "threshold_shift_V": 0.534, "largest_force_left_eV_per_angstrom": 0.067, "dopants": {"Ga": {"effective_coordination_number": 4.15, "oxygen_bond_angstrom": 1.877, "share_of_its_oxygens_on_Si": 0.44, "share_of_its_oxygens_on_Hf": 0.56}, "Ti": {"effective_coordination_number": 4.71, "oxygen_bond_angstrom": 1.907, "share_of_its_oxygens_on_Si": 0.37, "share_of_its_oxygens_on_Hf": 0.63}}, "Si_O_Si_bridges": 39, "oxygens_on_one_Si": 18, "O_O_bonds": 0}, "structure_from_the_learned_potentials": {"cell_angstrom": [10.5, 10.5, 29.0], "elements": "Si O O O O O Si O O O O O Si Si O Si O O O Si O O O Si O Si Si Si O O Si Si O Si Si Si O O O Si Si O Si O O Si O O O O O Si O Si O O O O Si O Si O Si O O O O O O O O O O O O O O O Hf Hf O O O O O Hf Hf Hf Hf O O O O O O O Hf O Hf Hf O Hf O Hf Hf O O O O O Hf O O O O O O Hf O O O Hf O O Hf Hf O Hf O O Hf O Hf Hf O Hf O O O O O O Hf Hf O Ti O Ga O O O O Ti O Ti O Ga Ga Ga O Ti O O O O O", "tags": "1101111100111111100001001000011101100010000010000010101010100010111001111112221212212121112122112122222122211121121221121211111222122122111222111111111111111111111111", "positions_angstrom": [[9.343, 2.503, 11.558], [9.944, 2.905, 15.537], [5.498, 1.942, 7.916], [5.182, 7.454, 11.982], [8.069, 1.593, 11.959], [3.669, 8.041, 9.892], [2.589, 6.936, 9.501], [1.057, 4.048, 17.688], [8.62, 5.064, 6.816], [3.021, 6.167, 8.123], [3.19, 0.924, 12.584], [8.908, 4.003, 11.155], [5.012, 8.416, 10.71], [6.854, 1.583, 13.015], [6.908, 2.782, 14.107], [6.216, 10.473, 15.36], [7.94, 6.177, 12.133], [2.45, 4.68, 5.914], [6.457, 4.384, 8.145], [3.416, 8.642, 6.377], [3.221, 0.674, 7.556], [8.174, 5.847, 9.4], [1.993, 8.897, 7.173], [6.089, 3.212, 7.094], [4.587, 10.428, 17.972], [8.752, 9.887, 7.438], [2.376, 6.126, 6.608], [6.188, 8.374, 7.928], [5.011, 3.895, 6.09], [3.852, 1.576, 10.037], [6.021, 3.572, 15.243], [4.337, 0.92, 11.453], [9.232, 0.253, 6.139], [8.78, 5.603, 10.868], [1.06, 6.398, 11.754], [0.744, 7.982, 7.7], [3.233, 3.182, 7.909], [9.786, 8.64, 7.611], [1.162, 7.67, 9.215], [7.53, 5.58, 7.932], [8.826, 3.444, 6.718], [0.48, 1.343, 7.756], [0.002, 1.269, 6.197], [3.533, 9.895, 5.347], [2.299, 5.991, 10.777], [3.462, 3.5, 6.31], [7.404, 2.807, 6.246], [4.726, 8.61, 7.311], [8.807, 0.345, 8.758], [3.287, 2.171, 5.403], [6.949, 7.081, 14.367], [3.953, 1.818, 8.458], [0.511, 9.802, 15.218], [2.821, 0.724, 5.95], [1.332, 7.806, 12.504], [9.991, 2.781, 5.79], [5.518, 1.818, 12.13], [9.069, 2.975, 8.26], [8.304, 6.632, 13.676], [6.768, 6.92, 7.51], [9.789, 1.638, 8.817], [0.836, 6.633, 6.77], [2.204, 6.028, 15.128], [7.237, 9.408, 7.264], [4.914, 9.954, 11.188], [10.199, 1.856, 10.349], [0.792, 5.125, 12.742], [3.229, 7.18, 5.696], [1.272, 0.677, 5.436], [10.189, 6.37, 10.892], [6.911, 1.141, 16.206], [6.172, 8.417, 9.551], [8.854, 5.396, 19.957], [4.503, 2.758, 15.384], [8.916, 1.934, 19.991], [10.09, 5.331, 23.604], [2.033, 5.337, 23.643], [7.601, 3.589, 21.835], [9.757, 0.11, 19.431], [0.885, 0.081, 23.224], [0.966, 1.625, 19.627], [10.127, 3.58, 21.646], [2.034, 8.83, 23.643], [3.504, 9.306, 20.008], [4.835, 5.343, 23.585], [7.764, 1.931, 17.751], [3.465, 8.836, 22.109], [0.008, 3.347, 19.592], [2.736, 3.322, 16.325], [9.486, 8.574, 17.282], [4.836, 1.842, 23.587], [1.169, 4.67, 15.235], [10.127, 7.083, 21.647], [4.876, 7.088, 21.626], [1.203, 7.152, 18.148], [9.67, 1.024, 17.477], [8.718, 5.338, 22.131], [6.402, 9.127, 16.296], [8.718, 1.839, 22.131], [0.885, 7.083, 23.226], [7.603, 7.09, 21.836], [6.126, 0.091, 23.218], [4.835, 8.84, 23.583], [0.493, 1.172, 15.941], [0.887, 3.582, 23.226], [2.347, 0.083, 21.825], [4.875, 3.586, 21.63], [1.239, 7.314, 15.431], [4.578, 0.006, 15.218], [2.56, 9.352, 16.985], [6.128, 3.59, 23.218], [3.799, 1.678, 19.974], [4.136, 7.283, 18.098], [7.275, 5.34, 23.648], [9.412, 5.94, 17.445], [2.35, 3.586, 21.828], [10.09, 8.839, 23.603], [5.059, 6.702, 13.838], [7.65, 10.42, 18.617], [2.037, 1.832, 23.643], [2.051, 1.557, 17.191], [6.128, 7.09, 23.215], [3.848, 5.416, 20.022], [7.1, 7.063, 18.175], [5.591, 0.032, 19.658], [5.48, 6.945, 19.534], [1.007, 5.281, 19.829], [3.466, 1.835, 22.111], [7.278, 1.842, 23.653], [7.599, 0.092, 21.837], [2.574, 5.662, 18.485], [7.275, 8.842, 23.649], [3.466, 5.338, 22.111], [2.631, 0.234, 18.84], [2.347, 7.086, 21.824], [8.717, 8.841, 22.129], [9.209, 8.688, 20.011], [2.003, 2.073, 14.796], [9.047, 5.249, 14.375], [4.874, 0.089, 21.63], [10.095, 1.832, 23.599], [10.126, 0.079, 21.644], [10.107, 6.876, 19.488], [4.916, 3.451, 19.553], [6.797, 0.163, 13.84], [10.103, 4.475, 16.64], [4.25, 7.833, 15.288], [7.668, 8.754, 17.65], [9.299, 7.872, 13.772], [3.009, 5.496, 16.449], [3.626, 3.752, 18.092], [10.252, 2.552, 12.886], [10.39, 4.082, 13.842], [5.542, 4.933, 14.591], [0.766, 8.582, 17.011], [6.824, 3.721, 16.691], [7.765, 5.251, 18.227], [0.484, 8.363, 13.996], [3.602, 1.271, 14.298], [9.031, 3.592, 18.044], [4.263, 8.783, 16.769], [0.868, 9.704, 18.644], [6.285, 2.046, 19.151], [3.084, 5.98, 13.83], [6.212, 8.716, 19.925], [6.25, 4.967, 19.261]]}, "structure_after_r2SCAN": {"cell_angstrom": [10.5, 10.5, 29.0], "elements": "Si O O O O O Si O O O O O Si Si O Si O O O Si O O O Si O Si Si Si O O Si Si O Si Si Si O O O Si Si O Si O O Si O O O O O Si O Si O O O O Si O Si O Si O O O O O O O O O O O O O O O Hf Hf O O O O O Hf Hf Hf Hf O O O O O O O Hf O Hf Hf O Hf O Hf Hf O O O O O Hf O O O O O O Hf O O O Hf O O Hf Hf O Hf O O Hf O Hf Hf O Hf O O O O O O Hf Hf O Ti O Ga O O O O Ti O Ti O Ga Ga Ga O Ti O O O O O", "tags": "1101111100111111100001001000011101100010000010000010101010100010111001111112221212212121112122112122222122211121121221121211111222122122111222111111111111111111111111", "positions_angstrom": [[9.426, 2.513, 11.547], [9.979, 3.062, 15.48], [5.498, 1.942, 7.916], [5.298, 7.455, 11.943], [8.18, 1.565, 11.926], [3.702, 7.998, 9.898], [2.595, 6.936, 9.492], [1.071, 4.248, 17.555], [8.62, 5.064, 6.816], [3.021, 6.167, 8.123], [3.24, 0.984, 12.582], [8.982, 4.024, 11.205], [5.04, 8.417, 10.689], [6.903, 1.544, 12.903], [6.913, 2.762, 13.971], [6.305, 10.51, 15.275], [7.999, 6.126, 12.237], [2.45, 4.68, 5.914], [6.457, 4.384, 8.145], [3.416, 8.642, 6.377], [3.221, 0.674, 7.556], [8.113, 5.816, 9.442], [1.993, 8.897, 7.173], [6.089, 3.212, 7.094], [4.626, 10.666, 17.858], [8.752, 9.887, 7.438], [2.376, 6.126, 6.608], [6.188, 8.374, 7.928], [5.011, 3.895, 6.09], [3.828, 1.57, 10.028], [6.01, 3.583, 15.066], [4.349, 0.919, 11.421], [9.232, 0.253, 6.139], [8.772, 5.619, 10.894], [1.008, 6.521, 11.689], [0.744, 7.982, 7.7], [3.233, 3.182, 7.909], [9.786, 8.64, 7.611], [1.183, 7.701, 9.215], [7.53, 5.58, 7.932], [8.826, 3.444, 6.718], [0.48, 1.343, 7.756], [0.002, 1.269, 6.197], [3.533, 9.895, 5.347], [2.252, 6.014, 10.771], [3.462, 3.5, 6.31], [7.404, 2.807, 6.246], [4.726, 8.61, 7.311], [8.807, 0.345, 8.758], [3.287, 2.171, 5.403], [6.971, 7.093, 14.449], [3.953, 1.818, 8.458], [0.519, 9.946, 15.134], [2.821, 0.724, 5.95], [1.277, 7.944, 12.408], [9.991, 2.781, 5.79], [5.608, 1.783, 11.976], [9.069, 2.975, 8.26], [8.337, 6.664, 13.759], [6.768, 6.92, 7.51], [9.789, 1.638, 8.817], [0.836, 6.633, 6.77], [2.236, 6.181, 15.014], [7.237, 9.408, 7.264], [4.864, 9.93, 11.189], [10.261, 1.875, 10.329], [0.701, 5.291, 12.722], [3.229, 7.18, 5.696], [1.272, 0.677, 5.436], [10.138, 6.46, 10.828], [7.116, 1.141, 16.051], [6.198, 8.451, 9.544], [8.99, 5.616, 19.899], [4.496, 2.818, 15.272], [9.003, 2.173, 19.889], [10.2, 5.55, 23.497], [2.143, 5.556, 23.536], [7.711, 3.808, 21.728], [9.81, 0.339, 19.308], [0.995, 0.301, 23.117], [1.051, 1.867, 19.521], [10.238, 3.8, 21.539], [2.144, 9.05, 23.536], [3.597, 9.524, 19.901], [4.945, 5.562, 23.478], [7.788, 2.134, 17.573], [3.576, 9.055, 22.002], [0.072, 3.566, 19.457], [2.741, 3.48, 16.235], [9.552, 8.776, 17.275], [4.946, 2.061, 23.48], [1.225, 4.803, 15.121], [10.237, 7.302, 21.54], [4.986, 7.307, 21.519], [1.339, 7.393, 18.081], [9.738, 1.264, 17.401], [8.828, 5.558, 22.024], [6.433, 9.21, 16.287], [8.828, 2.058, 22.024], [0.996, 7.303, 23.118], [7.713, 7.31, 21.728], [6.236, 0.31, 23.111], [4.945, 9.059, 23.476], [0.509, 1.335, 15.826], [0.997, 3.802, 23.118], [2.457, 0.302, 21.718], [4.985, 3.805, 21.523], [1.273, 7.457, 15.35], [4.663, 0.102, 15.165], [2.612, 9.548, 16.867], [6.238, 3.809, 23.111], [3.878, 1.885, 19.874], [4.209, 7.45, 17.981], [7.385, 5.56, 23.541], [9.58, 6.179, 17.439], [2.46, 3.805, 21.721], [10.2, 9.058, 23.496], [5.112, 6.752, 13.786], [7.722, 10.658, 18.544], [2.147, 2.051, 23.536], [2.07, 1.728, 17.088], [6.238, 7.31, 23.108], [3.932, 5.613, 19.909], [7.207, 7.203, 18.119], [5.64, 0.251, 19.525], [5.538, 7.121, 19.416], [1.102, 5.485, 19.716], [3.577, 2.054, 22.004], [7.388, 2.061, 23.546], [7.709, 0.311, 21.73], [2.647, 5.84, 18.366], [7.385, 9.061, 23.542], [3.576, 5.557, 22.004], [2.692, 0.457, 18.735], [2.457, 7.305, 21.717], [8.827, 9.06, 22.022], [9.278, 8.908, 19.919], [2.015, 2.221, 14.7], [9.12, 5.343, 14.549], [4.984, 0.308, 21.523], [10.205, 2.052, 23.492], [10.236, 0.298, 21.537], [10.24, 7.126, 19.381], [4.981, 3.645, 19.43], [6.839, 0.123, 13.728], [10.1, 4.741, 16.488], [4.291, 7.947, 15.21], [7.71, 8.941, 17.687], [9.294, 7.933, 13.788], [3.052, 5.654, 16.329], [3.668, 3.933, 17.985], [10.351, 2.575, 12.873], [10.423, 4.135, 13.791], [5.538, 4.918, 14.355], [0.838, 8.789, 16.931], [6.767, 3.703, 16.502], [7.927, 5.476, 18.298], [0.467, 8.491, 13.926], [3.629, 1.366, 14.279], [8.994, 3.855, 17.904], [4.321, 8.941, 16.654], [0.942, 9.914, 18.567], [6.342, 2.249, 19.015], [3.109, 6.133, 13.714], [6.288, 8.916, 19.672], [6.336, 5.144, 19.18]]}, "run_times": ["melt and quench of 2 cells with the learned potential PET-MAD, 64 runs (166 atoms): 3,446 to 5,649 s each on 4 vCPUs (AMD EPYC).", "r²SCAN relaxation, 128 runs (166 atoms): 92 to 744 s each on 16 vCPUs (AMD EPYC, Intel Xeon).", "HSE06 single point, 4 runs (166 atoms): 446 to 1,304 s each on 16 vCPUs (AMD EPYC, Intel Xeon)."]}